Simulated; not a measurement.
{"formula": "Sr3Rh2Ge7", "space_group": "Cmmm", "property": "plasma frequency and Fermi velocity", "method": {"name": "r²SCAN", "program": "The DFT code and BoltzTraP2 26.3.1", "known_error": "In our tests on 28 metals, its plasma frequencies missed the measured ones by 13% in the median and were mostly too high, most of all in the magnets Fe and FeSn, at 1.7 and 2.6 times the measured."}, "notes": ["BoltzTraP2 interpolated the bands from 1023 irreducible k-points. The sums over the Fermi surface are at 300 K, without spin–orbit coupling. The plasma frequency is Drude's, unscreened. All electrons are taken to have one mean free path λ, which isn't calculated. Correlations that make electrons heavier are left out."], "structure": {"cell": {"a": 4.341, "b": 26.275, "c": 4.522}, "sites": [["Sr", "2a", 0, 0, 0], ["Sr", "4j", 0, 0.3177, 0.5], ["Rh", "4i", 0, 0.1276, 0], ["Ge", "2c", 0.5, 0, 0.5], ["Ge", "4i", 0, 0.2213, 0], ["Ge", "4i", 0, 0.4148, 0], ["Ge", "4j", 0, 0.0855, 0.5]], "relaxed_in": "r²SCAN", "starting_structure": "a calculated one from the Alexandria database"}, "values": {"plasma_frequency_eV": 3.91, "rms_fermi_velocity_1e5_m_per_s": 5.36, "resistivity_times_mean_free_path_1e-16_ohm_m2": 18.1, "lowest_plasma_frequency_eV": 2.06, "highest_plasma_frequency_eV": 4.6, "resistivity_times_mean_free_path_along_best_axis_1e-16_ohm_m2": 13.0, "resistivity_times_mean_free_path_along_worst_axis_1e-16_ohm_m2": 60.0}, "ground_state": {"method": "r²SCAN", "program": "dft", "energy_above_hull_meV_per_atom": 132, "magnetic_order": "none"}, "notes_on_the_results": {"notes": ["The plasma frequency is 4.60 eV along c, 4.54 along a and 2.06 along b, with a root mean square of 3.91. On their own k-mesh, these sums have 0.44 states per eV and atom at the Fermi level.", "The resistivity times λ is 13.0 × 10⁻¹⁶ Ω m² along a, 13.9 along c and 60.0 along b, with a harmonic mean of 18.1."]}, "run_times": {"this_property": ["r²SCAN single point with band energies, 7 runs (12 atoms, 243 k-points): from 8 s (bands at 85 k-points) to 83 s (bands at 1,023 k-points) on 16 vCPUs, summing to 4.4 min.", "BoltzTraP2, band interpolation and Boltzmann transport, 4 runs (12 atoms, 6 bands): from 3 s (85 irreducible k-points) to 8 s (1,023 irreducible k-points) on 4 vCPUs (AMD EPYC), summing to 19 s.", "Together these used 71 vCPU-minutes."]}}